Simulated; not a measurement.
{"series": "Core levels after adsorption of butanal on hydroxylated amorphous oxides", "what_changes": "the oxide", "about": "These values are gathered from the members' own records, and the series may have further members that aren't given here. A pair of members is compared in the methods that have both. The methods disagree on it if two put it in opposite orders, each by more than any stated margin, and it's otherwise too close to tell if one is within that margin. Signs are counted likewise. A percentage is null where the mean size is within the margin. Agreement between methods doesn't show that they're right.", "quantities": [{"quantity": "O 1s binding energy from the clean face's vacuum level, in eV", "methods_and_checks": ["Plane-wave PAW DFT in VASP 6.6.1, as the difference of total energies with and without a core hole, corrected on a surface for the hole's periodic images. Each functional takes the same structure, which r²SCAN+rVV10 in our DFT code relaxed, mostly from a learned potential's proposal. Each element's binding energies are tied to one measured line, so the functionals' agreement on their size shows little, and it's their changes between members that test them. The runs have a frozen core, and on our test molecules r²SCAN's 2p shifts of Al, Si, P and S were on average 6 to 7% larger than all-electron PySCF's, by up to 0.6 eV, and some metals' were off by as large a share or more. A small shift whose initial- and final-state parts nearly cancel can be off by a larger one. A member with unlike atoms of an element gives the sort that its note names. Unless the quantity names an element, that atom can be of another element from one member to the next, as the one that binds comes first. Outside metals each face has its own zero, its vacuum level, so a change of binding energy between faces includes that of their potentials, and spectra wouldn't show it as it stands. Members can differ in their site and coverage, and their own records have the known errors."], "members": [{"member": "amorphous Al₂O₃ with 7.2 OH per nm²", "note": "1s of O in butanal, bonded to C, and to Al of the surface; its own record has a doubt. Its energy was slow to settle, probably as electrons drifted into a level that the hole pulls down, so every functional's value may include some or all of that transfer. Its values, but for PBEsol's, are from a second start, which stops sooner, with less transfer of electrons, and where a transfer is real the first may be the better.", "HSE06": 538.8, "PBEsol": 538.67}, {"member": "amorphous SiO₂ with 4.1 OH per nm²", "note": "1s of O in butanal (which has no bond to the surface), bonded to C; its sort is unchecked against measurements", "r²SCAN": 538.66, "HSE06": 538.64, "PBEsol": 538.69}, {"member": "amorphous HfO₂ with 6.7 OH per nm²", "note": "1s of O in butanal, bonded to C, and to 2 Hf of the surface; its sort is unchecked against measurements", "r²SCAN": 535.89, "HSE06": 535.89, "PBEsol": 535.98}]}, {"quantity": "shift from free butanal's O bonded to C, in eV", "methods_and_checks": ["Plane-wave PAW DFT in VASP 6.6.1, as the difference of total energies with and without a core hole, corrected on a surface for the hole's periodic images. Each functional takes the same structure, which r²SCAN+rVV10 in our DFT code relaxed, mostly from a learned potential's proposal. Each element's binding energies are tied to one measured line, so the functionals' agreement on their size shows little, and it's their changes between members that test them. The runs have a frozen core, and on our test molecules r²SCAN's 2p shifts of Al, Si, P and S were on average 6 to 7% larger than all-electron PySCF's, by up to 0.6 eV, and some metals' were off by as large a share or more. A small shift whose initial- and final-state parts nearly cancel can be off by a larger one. A member with unlike atoms of an element gives the sort that its note names. Unless the quantity names an element, that atom can be of another element from one member to the next, as the one that binds comes first. Outside metals each face has its own zero, its vacuum level, so a change of binding energy between faces includes that of their potentials, and spectra wouldn't show it as it stands. Members can differ in their site and coverage, and their own records have the known errors."], "members": [{"member": "amorphous Al₂O₃ with 7.2 OH per nm²", "note": "1s of O in butanal, bonded to C, and to Al of the surface; counted from free butanal's O bonded to C; its own record has a doubt. Its energy was slow to settle, probably as electrons drifted into a level that the hole pulls down, so every functional's value may include some or all of that transfer. Its values, but for PBEsol's, are from a second start, which stops sooner, with less transfer of electrons, and where a transfer is real the first may be the better.", "HSE06": 0.6, "PBEsol": 0.38}, {"member": "amorphous SiO₂ with 4.1 OH per nm²", "note": "1s of O in butanal (which has no bond to the surface), bonded to C; counted from free butanal's O bonded to C; its sort is unchecked against measurements", "r²SCAN": 0.46, "HSE06": 0.44, "PBEsol": 0.4}, {"member": "amorphous HfO₂ with 6.7 OH per nm²", "note": "1s of O in butanal, bonded to C, and to 2 Hf of the surface; counted from free butanal's O bonded to C; its sort is unchecked against measurements", "r²SCAN": -2.31, "HSE06": -2.31, "PBEsol": -2.31}]}, {"quantity": "shift from free butanal's C bonded to 3 H and C, in eV", "methods_and_checks": ["Plane-wave PAW DFT in VASP 6.6.1, as the difference of total energies with and without a core hole, corrected on a surface for the hole's periodic images. Each functional takes the same structure, which r²SCAN+rVV10 in our DFT code relaxed, mostly from a learned potential's proposal. Each element's binding energies are tied to one measured line, so the functionals' agreement on their size shows little, and it's their changes between members that test them. The runs have a frozen core, and on our test molecules r²SCAN's 2p shifts of Al, Si, P and S were on average 6 to 7% larger than all-electron PySCF's, by up to 0.6 eV, and some metals' were off by as large a share or more. A small shift whose initial- and final-state parts nearly cancel can be off by a larger one. A member with unlike atoms of an element gives the sort that its note names. Unless the quantity names an element, that atom can be of another element from one member to the next, as the one that binds comes first. Outside metals each face has its own zero, its vacuum level, so a change of binding energy between faces includes that of their potentials, and spectra wouldn't show it as it stands. Members can differ in their site and coverage, and their own records have the known errors."], "members": [{"member": "amorphous Al₂O₃ with 7.2 OH per nm²", "note": "1s of C in butanal, bonded to 3 H and C; counted from free butanal's C bonded to 3 H and C", "r²SCAN": -0.13, "HSE06": -0.11}, {"member": "amorphous SiO₂ with 4.1 OH per nm²", "note": "1s of C in butanal (which has no bond to the surface), bonded to 3 H and C; counted from free butanal's C bonded to 3 H and C; its sort is unchecked against measurements", "r²SCAN": -0.86, "HSE06": -0.88, "PBEsol": -0.93}, {"member": "amorphous HfO₂ with 6.7 OH per nm²", "note": "1s of C in butanal, bonded to 3 H and C; counted from free butanal's C bonded to 3 H and C; its sort is unchecked against measurements", "r²SCAN": -1.14, "HSE06": -1.12, "PBEsol": -1.19}]}, {"quantity": "shift from free butanal's C bonded to 2 H and 2 C, in eV", "methods_and_checks": ["Plane-wave PAW DFT in VASP 6.6.1, as the difference of total energies with and without a core hole, corrected on a surface for the hole's periodic images. Each functional takes the same structure, which r²SCAN+rVV10 in our DFT code relaxed, mostly from a learned potential's proposal. Each element's binding energies are tied to one measured line, so the functionals' agreement on their size shows little, and it's their changes between members that test them. The runs have a frozen core, and on our test molecules r²SCAN's 2p shifts of Al, Si, P and S were on average 6 to 7% larger than all-electron PySCF's, by up to 0.6 eV, and some metals' were off by as large a share or more. A small shift whose initial- and final-state parts nearly cancel can be off by a larger one. A member with unlike atoms of an element gives the sort that its note names. Unless the quantity names an element, that atom can be of another element from one member to the next, as the one that binds comes first. Outside metals each face has its own zero, its vacuum level, so a change of binding energy between faces includes that of their potentials, and spectra wouldn't show it as it stands. Members can differ in their site and coverage, and their own records have the known errors."], "members": [{"member": "amorphous Al₂O₃ with 7.2 OH per nm²", "note": "1s of C in butanal, bonded to 2 H and 2 C; the mean of 1 at 0.24 and 1 at 0.17 in r²SCAN; counted from free butanal's C bonded to 2 H and 2 C (the one at 290.87 eV in r²SCAN, 1.52 and 1.52 Å from its heavy neighbours) and free butanal's C bonded to 2 H and 2 C (the one at 291.14 eV in r²SCAN, 1.50 and 1.52 Å from its heavy neighbours); its own record has a doubt. At least one line's energy was slow to settle, probably as electrons drifted into a level that the hole pulls down, so every functional's value may include some or all of that transfer.", "HSE06": 0.26, "PBEsol": 0.11}, {"member": "amorphous SiO₂ with 4.1 OH per nm²", "note": "1s of C in butanal (which has no bond to the surface), bonded to 2 H and 2 C; the mean of 1 at -0.42 and 1 at -0.26 in r²SCAN; counted from free butanal's C bonded to 2 H and 2 C (the one at 290.87 eV in r²SCAN, 1.52 and 1.52 Å from its heavy neighbours) and free butanal's C bonded to 2 H and 2 C (the one at 291.14 eV in r²SCAN, 1.50 and 1.52 Å from its heavy neighbours); its sort is unchecked against measurements", "r²SCAN": -0.34, "HSE06": -0.35, "PBEsol": -0.4}, {"member": "amorphous HfO₂ with 6.7 OH per nm²", "note": "1s of C in butanal, bonded to 2 H and 2 C; counted from free butanal's C bonded to 2 H and 2 C (the one at 290.87 eV in r²SCAN, 1.52 and 1.52 Å from its heavy neighbours); its sort is unchecked against measurements. Of its like atoms that share a line, only the one with the hole gives the shift. They differ in the gas, so a step to another member can include a change of atom.", "r²SCAN": -1.46, "HSE06": -1.43, "PBEsol": -1.5}]}, {"quantity": "shift from the substrate's own line, of a surface atom that the species has changed, in eV", "methods_and_checks": ["Plane-wave PAW DFT in VASP 6.6.1, as the difference of total energies with and without a core hole, corrected on a surface for the hole's periodic images. Each functional takes the same structure, which r²SCAN+rVV10 in our DFT code relaxed, mostly from a learned potential's proposal. Each element's binding energies are tied to one measured line, so the functionals' agreement on their size shows little, and it's their changes between members that test them. The runs have a frozen core, and on our test molecules r²SCAN's 2p shifts of Al, Si, P and S were on average 6 to 7% larger than all-electron PySCF's, by up to 0.6 eV, and some metals' were off by as large a share or more. A small shift whose initial- and final-state parts nearly cancel can be off by a larger one. A member with unlike atoms of an element gives the sort that its note names. Unless the quantity names an element, that atom can be of another element from one member to the next, as the one that binds comes first. Outside metals each face has its own zero, its vacuum level, so a change of binding energy between faces includes that of their potentials, and spectra wouldn't show it as it stands. Members can differ in their site and coverage, and their own records have the known errors."], "members": [{"member": "amorphous Al₂O₃ with 7.2 OH per nm²", "note": "2p3/2 of surface Al bonded to 5 O, and to O of the species", "r²SCAN": 0.64, "HSE06": 0.65, "PBEsol": 0.6}, {"member": "amorphous HfO₂ with 6.7 OH per nm²", "note": "4f7/2 of surface Hf bonded to 6 O, and to O of the species; its sort is unchecked against measurements", "r²SCAN": 0.47, "HSE06": 0.51, "PBEsol": 0.42}], "agreement": {"margin": 0.1, "all methods": {"on_each_member's_sign": {"agree": 2, "disagree": 0}, "on_each_pair's_order": {"agree": 1, "disagree": 0}}, "HSE06 against r²SCAN": {"on_each_member's_sign": {"agree": 2, "disagree": 0}, "on_each_pair's_order": {"agree": 1, "disagree": 0}, "mean_difference": 0.025, "mean_absolute_difference_as_percent_of_the_mean_size": 4.5, "mean_absolute_difference_in_changes_between_members_as_percent_of_their_mean_size": 17.6}, "PBEsol against r²SCAN": {"on_each_member's_sign": {"agree": 2, "disagree": 0}, "on_each_pair's_order": {"agree": 1, "disagree": 0}, "mean_difference": -0.045, "mean_absolute_difference_as_percent_of_the_mean_size": 8.1, "mean_absolute_difference_in_changes_between_members_as_percent_of_their_mean_size": 5.9}}}, {"quantity": "C 1s binding energy from the clean face's vacuum level, in eV", "methods_and_checks": ["Plane-wave PAW DFT in VASP 6.6.1, as the difference of total energies with and without a core hole, corrected on a surface for the hole's periodic images. Each functional takes the same structure, which r²SCAN+rVV10 in our DFT code relaxed, mostly from a learned potential's proposal. Each element's binding energies are tied to one measured line, so the functionals' agreement on their size shows little, and it's their changes between members that test them. The runs have a frozen core, and on our test molecules r²SCAN's 2p shifts of Al, Si, P and S were on average 6 to 7% larger than all-electron PySCF's, by up to 0.6 eV, and some metals' were off by as large a share or more. A small shift whose initial- and final-state parts nearly cancel can be off by a larger one. A member with unlike atoms of an element gives the sort that its note names. Unless the quantity names an element, that atom can be of another element from one member to the next, as the one that binds comes first. Outside metals each face has its own zero, its vacuum level, so a change of binding energy between faces includes that of their potentials, and spectra wouldn't show it as it stands. Members can differ in their site and coverage, and their own records have the known errors."], "members": [{"member": "amorphous SiO₂ with 4.1 OH per nm²", "note": "1s of C in butanal (which has no bond to the surface), bonded to H, O and C; its own record has a doubt; its sort is unchecked against measurements. Its energy was slow to settle, probably as electrons drifted into a level that the hole pulls down, so every functional's value may include some or all of that transfer.", "HSE06": 294.07, "PBEsol": 293.72}, {"member": "amorphous HfO₂ with 6.7 OH per nm²", "note": "1s of C in butanal, bonded to H, O and C, and to O of the surface; its sort is unchecked against measurements", "r²SCAN": 292.31, "HSE06": 292.44, "PBEsol": 292.24}]}, {"quantity": "shift from free butanal's C bonded to H, O and C, in eV", "methods_and_checks": ["Plane-wave PAW DFT in VASP 6.6.1, as the difference of total energies with and without a core hole, corrected on a surface for the hole's periodic images. Each functional takes the same structure, which r²SCAN+rVV10 in our DFT code relaxed, mostly from a learned potential's proposal. Each element's binding energies are tied to one measured line, so the functionals' agreement on their size shows little, and it's their changes between members that test them. The runs have a frozen core, and on our test molecules r²SCAN's 2p shifts of Al, Si, P and S were on average 6 to 7% larger than all-electron PySCF's, by up to 0.6 eV, and some metals' were off by as large a share or more. A small shift whose initial- and final-state parts nearly cancel can be off by a larger one. A member with unlike atoms of an element gives the sort that its note names. Unless the quantity names an element, that atom can be of another element from one member to the next, as the one that binds comes first. Outside metals each face has its own zero, its vacuum level, so a change of binding energy between faces includes that of their potentials, and spectra wouldn't show it as it stands. Members can differ in their site and coverage, and their own records have the known errors."], "members": [{"member": "amorphous SiO₂ with 4.1 OH per nm²", "note": "1s of C in butanal (which has no bond to the surface), bonded to H, O and C; counted from free butanal's C bonded to H, O and C; its own record has a doubt; its sort is unchecked against measurements. Its energy was slow to settle, probably as electrons drifted into a level that the hole pulls down, so every functional's value may include some or all of that transfer.", "HSE06": 0.28, "PBEsol": 0.13}, {"member": "amorphous HfO₂ with 6.7 OH per nm²", "note": "1s of C in butanal, bonded to H, O and C, and to O of the surface; counted from free butanal's C bonded to H, O and C; its sort is unchecked against measurements", "r²SCAN": -1.34, "HSE06": -1.35, "PBEsol": -1.35}]}]}